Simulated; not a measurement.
{"step": "Rh(hfac)* + O* → Rh* + CF3C(O)2CHC(CF3)O*", "abbreviations": {"hfac": "hexafluoroacetylacetonate, C5HO2F6"}, "face": "Rh(100)", "about": "Part of a network of reactions for the thermal atomic layer deposition of Rh on itself. The slab was cut from the crystal at rev-vdW-DF2's lattice (a = 3.811 Å), and is 7.6 Å thick, with its lowest 60% of atoms held. In rev-vdW-DF2 its surface energy is 14% above that of the lowest face that was tried, (111). In rev-vdW-DF2's tests of this slab with Cl, CO and an adatom, a finer k-mesh than the energies' moved an energy of adsorption by up to 0.01 eV (0.6%), a wider cell (where the site was the same) by 0.007 eV (0.4%), and more held layers by 0.02 eV (1.1%), where the percentages are of those energies' mean size.", "method": "Plane-wave PAW DFT in our DFT code. rev-vdW-DF2 made the structures and vibrations, from starts that learned potentials proposed, and r²SCAN+rVV10, optB88-vdW and RPBE are single points on those structures. optB88-vdW is close kin to rev-vdW-DF2, so their agreement shows little, and RPBE has no dispersion, so it binds large fragments too weakly. A star marks what is adsorbed. Each fragment is alone in its cell on a clean face, where a film that grows is crowded and rough. Energies are electronic, with no zero-point energy unless they say so. The slab is Rh125, with its lowest 75 atoms held, in a cell of 1.82 nm² by 25 Å, with a dipole correction. Its k-mesh is 2×2 shifted for structures and 3×3 shifted for energies, which are extrapolated from a Gaussian smearing of 0.2 eV. Each energy had a search for lower electronic states. rev-vdW-DF2's also tested for a magnet, and the other methods have spin only where it found one. Wavenumbers are with the slab held still, so by the reduced mass the stretch of a bond to one of its atoms is too low, by up to about half where that atom is much the lighter. Reactants and products are each at their lowest found, and apart, from runs that aren't among those timed here. Atoms count as bonded within 1.22 times the sum of their covalent radii plus 0.1 Å, and hollows of different stacking aren't told apart.", "search": "The learned potential PET-MAD began 32 scans, and refined the lowest. Another learned potential climbed from 32 copies of the lowest tops. A second search began from a low pose of Rh(hfac)* that DFT had relaxed. DFT tried 2 of the lowest paths, and a lower one may exist. Moves between sites and conformers are taken to be faster than the step. One calculator jumped between all these structures, which is the likely cause of any warning on its trajectory's energy.", "known_errors": ["Against 15 barriers of small molecules on Ru, Rh, Ir and NiAl, derived from measurements (three are those of functionals that match molecular beams, one of them RPBE), the mean absolute error was 0.41 eV (46% of the mean size) in rev-vdW-DF2, 0.50 (55%) in r²SCAN+rVV10, 0.35 (39%) in optB88-vdW and 0.16 (18%) in RPBE. On average rev-vdW-DF2 put the 7 from the gas 0.56 eV (77%) too low, the 5 splittings on the surface 0.29 eV (31%) too low and the 3 recombinations 0.28 eV (22%) too high. In rev-vdW-DF2, 29 differences between them of over 0.2 eV (0.87 on average) were 58% off, and 86% had the right sign. So rev-vdW-DF2 missed our pass mark (0.2 eV and 25%, with differences under 50% off and 85% right in sign). RPBE met it. Trends between faces are barely tested. No measured case had a halogen, a precursor or a large ligand, or was on Mo or a silicide.", "In all 26 whole reactions that were checked against tabulated enthalpies (of metal halides, carbonyls and RuO₄), all four methods put the way from the gaseous precursor to the film too far uphill, by a mean 1.6 to 1.9 eV a molecule (47% to 57% of the mean size). Their spread doesn't show this error, and how it's shared among the steps is unknown.", "A random 162 steps were searched again on PET-MAD alone, about three times as hard and from another seed. In rev-vdW-DF2 its top was over 0.1 eV lower (about 14% of a typical barrier) in 24, and that much higher in 11. Only 10 of the lower ones were converged saddles that lead to the products, and those were at most 0.5 eV lower.", "As a test of the program alone, VASP made r²SCAN+rVV10 single points on the same structures for 1099 steps of smaller fragments without spin. Its barriers differed from our DFT code's by a mean 0.004 eV (0.6% of their mean size), and by at most 0.03."], "outcome": "The top is a saddle that was converged on DFT's forces, with a negative curvature along its mode. DFT relaxations from its two sides gave the structures before and after it. Those could stop at 0.05 eV/Å, so either may be a shelf and no true minimum. It's the highest point of a path of several stages, not all of which DFT followed.", "top_above_the_reactants_eV": {"rev-vdW-DF2": 1.45, "r²SCAN+rVV10": 1.6, "optB88-vdW": 1.43, "RPBE": 1.3, "range": "0.30 eV, 21% of their mean size (0.17 eV without RPBE)"}, "reaction_energy_eV": {"rev-vdW-DF2": 0.61, "r²SCAN+rVV10": 0.69, "optB88-vdW": 0.59, "RPBE": 0.52, "range": "0.17 eV, 28% of their mean size (0.10 eV without RPBE)", "signs": "agree"}, "rates": {"about": "By transition-state theory, at kT/h over the highest in free energy of the top and the two sides, with no tunnelling, diffusion or count of equivalent paths. Where two fragments meet, a constant is per site, and is to be multiplied by both coverages. The adsorbate's atoms vibrate harmonically on a rigid slab, with imaginary modes and those under 50 cm⁻¹ raised to that, which understates the entropy of what is loosely bound.", "°C": [200, 300, 400], "forward": {"rev-vdW-DF2_zero_point_change_to_the_top_eV": 0.01, "rev-vdW-DF2_prefactor_over_the_top_at_300_°C_per_s": "1.0e+12", "log10_rate_constant_per_s": {"rev-vdW-DF2": [-3.5, -0.8, 1.1], "r²SCAN+rVV10": [-5.1, -2.1, -0.1], "optB88-vdW": [-3.3, -0.6, 1.2], "RPBE": [-2.0, 0.5, 2.2], "range": [3.1, 2.6, 2.3], "range_without_RPBE": [1.8, 1.5, 1.3]}}, "backward": {"rev-vdW-DF2_zero_point_change_to_the_top_eV": -0.05, "rev-vdW-DF2_prefactor_over_the_top_at_300_°C_per_s": "5.9e+12", "log10_rate_constant_per_s": {"rev-vdW-DF2": [4.3, 5.8, 6.9], "r²SCAN+rVV10": [3.6, 5.2, 6.4], "optB88-vdW": [4.3, 5.8, 6.9], "RPBE": [4.8, 6.3, 7.3], "range": [1.2, 1.1, 0.9], "range_without_RPBE": [0.7, 0.6, 0.5]}}}, "in_rev-vdW-DF2": {"apart": {"Rh(hfac)*": "Rh to 4 Rh; O to 1 Rh (×2); C to 1 Rh (×2); C to 2 Rh", "O*": "O to 4 Rh", "Rh*": "Rh to 4 Rh", "CF3C(O)2CHC(CF3)O*": "O to 2 Rh (×2); C to 1 Rh (×2); O to 1 Rh"}, "along_the_path": {"before": {"eV_against_the_top_on_the_structures_mesh": -0.47, "parting_Rh1–O7_Å": 2.5, "forming_C3–O16_Å": 1.46, "bonded": "Rh to 4 Rh; O to 1 Rh (×2); C to 1 Rh (×2); O to 2 Rh"}, "top": {"eV_against_the_top_on_the_structures_mesh": 0.0, "parting_Rh1–O7_Å": 3.26, "forming_C3–O16_Å": 1.47, "bonded": "Rh to 4 Rh; O to 1 Rh (×2); C to 1 Rh (×2); O to 2 Rh"}, "after": {"eV_against_the_top_on_the_structures_mesh": -0.01, "parting_Rh1–O7_Å": 3.36, "forming_C3–O16_Å": 1.46, "bonded": "Rh to 4 Rh; O to 1 Rh; C to 1 Rh (×2); O to 2 Rh (×2)"}}, "at_the_top": {"bonds_to_the_slab_Å": {"Rh1–Rh(s)": [2.51, 2.53, 2.54, 2.55], "O2–Rh(s)": [2.0], "C4–Rh(s)": [2.08], "C6–Rh(s)": [2.41], "O7–Rh(s)": [2.1], "O16–Rh(s)": [2.09, 2.16]}, "own_bonds_Å": {"O2–C3": 1.35, "C3–C4": 1.59, "C4–C6": 1.49, "C6–O7": 1.34, "C6–C8": 1.55, "C8–F9": 1.35, "C8–F10": 1.35, "C8–F11": 1.36, "C3–C12": 1.56, "C12–F13": 1.34, "C12–F14": 1.35, "C12–F15": 1.35, "C3–O16": 1.47}, "bader_charge_e": -1.5, "bader_charges_e": {"Rh1": 0.05, "O2": -0.99, "C3": 1.05, "C4": -0.14, "C6": 0.59, "O7": -1.0, "C8": 1.75, "F9": -0.64, "F10": -0.61, "F11": -0.64, "C12": 1.77, "F13": -0.62, "F14": -0.63, "F15": -0.62, "O16": -0.89}, "work_function_eV": {"clean": 5.37, "with_it": 5.7}, "d_band_centre_of_the_bonded_atoms_when_clean_eV": -1.69, "largest_move_of_a_slab_atom_Å": 0.16, "wavenumbers_cm-1": "41i 50 57 59 65 73 83 110 116 133 140 163 178 198 208 277 284 319 342 397 442 449 468 496 511 528 541 558 588 613 653 681 739 747 793 901 945 1005 1062 1066 1094 1108 1121 1150 1183 1200 1336 2950", "structure_Å": "Rh1 0.00 0.00 1.70; O2 -4.14 0.66 1.95; C3 -5.01 -0.34 2.25; C4 -4.61 -1.83 1.84; H5 -5.50 -2.42 2.08; C6 -3.45 -2.74 1.99; O7 -2.16 -2.44 1.79; C8 -3.58 -3.82 3.09; F9 -2.68 -4.82 2.93; F10 -3.36 -3.26 4.30; F11 -4.81 -4.38 3.12; C12 -5.28 -0.26 3.78; F13 -5.83 0.92 4.12; F14 -6.12 -1.25 4.18; F15 -4.12 -0.40 4.47; O16 -6.32 -0.15 1.63; Rh(s) -1.47 -1.37 0.12; Rh(s) -1.37 1.34 0.04; Rh(s) 1.31 -1.40 0.05; Rh(s) 1.34 1.33 0.05; Rh(s) -4.03 1.31 0.06; Rh(s) -4.14 -1.42 -0.15; Rh(s) -4.07 -4.05 0.06; Rh(s) -6.81 -1.42 0.04; Rh(s) -6.76 1.32 0.11"}}, "notes": ["Whatever has over nine atoms other than H is in a wider cell than the rest. Each energy is taken against its own cell's clean slab."], "run_times": ["a search for a fragment's poses with the learned potential PET-MAD (140 atoms): 1,819 s on 16 vCPUs (AMD EPYC).", "a search for a step's saddles with the learned potential PET-MAD, 2 runs (141 atoms): 3,776 to 4,345 s each on 16 vCPUs (AMD EPYC).", "rev-vdW-DF2 search for a saddle and its ends in our DFT code, with the learned potential PET-MAD choosing the steps, 2 runs (141 atoms): 2,519 to 2,547 s each on 16 vCPUs (Intel Xeon).", "rev-vdW-DF2 relaxation of a slab in our DFT code (125 atoms): 209 s on 16 vCPUs (Intel Xeon).", "a run of our DFT code that needed more memory, 2 runs (125 to 141 atoms): 503 to 912 s each on 16 vCPUs (Intel Xeon).", "rev-vdW-DF2 single point on a slab in our DFT code, with a search for lower electronic states, 2 runs (125 to 141 atoms): 915 to 1,073 s each on 32 vCPUs (Intel Xeon).", "r²SCAN+rVV10 single point on a slab in our DFT code, with a search for lower electronic states, 2 runs (125 to 141 atoms): 561 to 611 s each on 16 vCPUs (Intel Xeon).", "optB88-vdW single point on a slab in our DFT code, with a search for lower electronic states, 2 runs (125 to 141 atoms): 151 to 375 s each on 16 vCPUs (AMD EPYC, Intel Xeon).", "RPBE single point on a slab in our DFT code, with a search for lower electronic states, 2 runs (125 to 141 atoms): 191 to 285 s each on 16 vCPUs (AMD EPYC, Intel Xeon).", "rev-vdW-DF2 single point on a slab in our DFT code, with a search for lower electronic states (125 atoms): 210 s on 16 vCPUs (Intel Xeon).", "searches for saddles and their ends with a learned potential, and not DFT (141 atoms): 19 s on one shared H100.", "rev-vdW-DF2 force constants of an adsorbate by finite differences in our DFT code, 3 runs (141 atoms): 1,426 to 1,728 s each on 16 vCPUs (AMD EPYC)."]}